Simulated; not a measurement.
{"formula": "Rb4ThMo4O16", "space_group": "C2/c", "property": "point defect", "of": {"defect": "Ho on Th's site"}, "method": {"name": "r²SCAN supercell at one k-point, searched from several starting structures in PBEsol, relaxed in VASP, given its energies by single points in our DFT code, corrected for its size, and set against HSE06's band edges, with the 4f electrons of Ho held in the core, as many as Ho³⁺ has", "program": "VASP 6.6.1 for the supercells' structures, with our DFT code for their energies, our DFT code for the band edges and the permittivity, and pydefect 0.10.1 for the correction", "known_error": "This sort of defect wasn't checked systematically, but donors' levels deeper than 0.1 eV were 0.4 eV from measured ones on average, and anion vacancies' 0.6 eV; any level at which the 4f shell of Ho gains or loses an electron is missing, and so is any charge that needs one, and localised holes were up to 0.8 eV too deep; formation energies were 0.5 eV off for Schottky and Frenkel pairs, nearly all in halides, and a like calculation of neutral oxygen vacancies was 0.8 eV off. All those tests but the oxygen vacancies' had VASP's energies for the supercells, and not our DFT code's. The cells weren't relaxed again in our DFT code, which would usually change the energies only slightly. A capture's relaxation and emission peak are more sensitive to that."}, "notes": ["Charges from +1 to −1 were calculated, in a supercell of 100 atoms whose images lie 12.8 Å apart. There, at one mean-value k-point, away from Γ, VASP relaxed ten defect structures with PBEsol, and then, with r²SCAN, the best at each charge that the defect held. A relaxation stops, often at its first step in the second functional, once it is predicted to gain under 4 meV more in the first or 8 meV in the second, and that gain is counted. One that runs out of steps may have up to 50 meV left. The size correction (after Kumagai and Oba) uses a static permittivity of 7.3 to 10.3 by axis.", "The 4f electrons of Ho are held in the core, so any band edge, level or trapping that they would bring is left out.", "The remaining notes are on the crystal's structure and ground state.", "In a wide-gap oxide of Ti, V, Nb, Ta, Mo or W, the gap in r²SCAN is typically 0 to 15% below the measured edge of absorption, by our tests."], "caution": "Some of these results are doubtful; see the notes after them.", "values": {"host_band_gap_eV": 5.15, "stable_charges": null, "transition_levels": [{"charges": "+1/0", "above_valence_band_eV": null, "below_conduction_band_eV": null}, {"charges": "0/-1", "above_valence_band_eV": null, "below_conduction_band_eV": null}], "formation_energy_with_fermi_level_at_valence_band_top_eV": {"+1": null, "0": 1.71, "-1": 3.15}, "formation_energy_with_fermi_level_in_mid_gap_eV": 0.57, "growth_for_these_energies": {"favours_the_defect": "most", "chemical_potentials_from_elements_at_0_K_eV": {"Ho": -9.26, "Th": -10.82}, "in_equilibrium_with": ["O₂ gas at 1000 K and 1 bar", "solid Rb₈ThMo₆O₂₄ from the Materials Project", "solid Rb₂Mo₂O₇ from the Materials Project", "solid RbHoMo₂O₈ from the Materials Project"]}, "unpaired_electrons_outside_4f_shells": {"+1": null, "0": 1, "-1": 0}, "capture_of_a_carrier": {"charge_before": 0, "captures": "electron", "zero_phonon_line_eV": 3.7, "relaxation_energy_eV": 1.51, "mean_phonon_energy_meV": 50, "huang_rhys_factor": null, "classical_barrier_to_nonradiative_capture_eV": 0.8, "emission_peak_if_radiative_eV": 2.2, "emission_width_at_300_K_eV": 0.75}}, "structure": {"cell": {"a": 26.921, "b": 6.39, "c": 11.408, "beta": 114.05}, "sites": [["Rb", "8f", 0.1106, 0.2483, 0.2058], ["Rb", "8f", 0.2253, 0.2523, 0.6494], ["Th", "4e", 0, 0.7475, 0.25], ["Mo", "8f", 0.0509, 0.2453, 0.474], ["Mo", "8f", 0.1637, 0.2176, 0.9182], ["O", "8f", 0.0027, 0.0535, 0.381], ["O", "8f", 0.0318, 0.362, 0.5919], ["O", "8f", 0.0554, 0.4408, 0.3678], ["O", "8f", 0.0911, 0.1583, 0.8393], ["O", "8f", 0.114, 0.1328, 0.5546], ["O", "8f", 0.1806, 0.4221, 0.8389], ["O", "8f", 0.1834, 0.2852, 0.0804], ["O", "8f", 0.1976, 0.01, 0.4051]], "relaxed_in": "r²SCAN", "starting_structure": "a measured one from the Crystallography Open Database"}, "ground_state": {"method": "r²SCAN", "program": "our DFT code", "energy_above_hull_meV_per_atom": 0, "magnetic_order": "none"}, "notes_on_the_results": {"notes": ["Aligned by the mean electrostatic potential, HSE06's valence-band top lies 0.71 eV below r²SCAN's, and its conduction-band bottom 0.37 eV above r²SCAN's, whose gap is 4.06 eV with the supercell's settings. These values leave out spin–orbit coupling, which hardly changes the ground state's gap. Unless it is said below, a deep level stays put while those edges move, so its depth changes by that edge's shift.", "The formation energies and levels are from single points in our DFT code with r²SCAN, at the same k-point, on the structures that VASP relaxed: the perfect cell's and the defect's at charges of +1, 0 and −1, and also as the trapped hole distorts it. The elements' energies are our DFT code's too, as the chemical potentials are. The structures, the spins, the orbitals that decide which states count and the relaxation that follows a capture are VASP's. So are r²SCAN's own gap and band edges above, and the energy by which the perfect crystal traps a carrier, which therefore compares only roughly with the energies here. Our DFT code holds the 4f electrons of Ho in the core too, with an f projector that was set by agreement with VASP.", "The level (+1/0) isn't settled, since if the localised hole comes out too deep, it comes out too near the valence band. At the level (0/−1) the hole is localised on a single O (one with 1 Ho, 1 Mo and 1 Rb neighbours). Its energy is taken from the orbital that it empties, in the distorted cell with that orbital filled, since r²SCAN would spread it out, and moves with the valence-band top from r²SCAN to HSE06.", "At a charge of −1, it has 8 O at 2.27 to 2.46 Å, where Th had 8 O at 2.32 to 2.50 Å. At a charge of +1, it has 8 O at 2.19 to 2.47 Å, where Th had 8 O at 2.32 to 2.50 Å, and lies 0.3 Å off the site, and 2 O atoms have moved 0.9 Å off their sites, and two O have formed a bond of 1.50 Å. At a charge of 0 the defect has the localised hole. 65% of its orbital is on one O, with 22% in all on two more O nearby. The first O's bond to Mo, of 1.80 Å, lengthens by 0.12 Å, its bond to Ho, of 2.28 Å, lengthens by 0.13 Å, and its bond to Rb, of 3.16 Å, hardly changes. Farther out, two O at 2.93 to 2.96 Å move most, by 0.40 to 0.52 Å.", "At a charge of 0 the defect can capture an electron from the conduction-band bottom, which frees 3.70 eV. The atoms then move, by 7.6 amu^½ Å in mass-weighted distance, and give 1.51 eV to phonons, so the emission peaks at 2.20 eV. Of that relaxation, 0.33 eV is the correction for the cell's size, mostly for the ions' polarisation beyond it. The motion and its forces are only those within the cell. By the forces that set off that motion, the phonons' mean energy is 50 meV, and so the Huang–Rhys factor is 30. That makes the band 0.65 eV wide at half its height in the cold, and 0.75 eV at 300 K. The two states' parabolas cross 0.80 eV up, which is the classical barrier to capture without light. Any error in HSE06's gap passes into these energies. Stiff modes rule the phonons' mean energy, and far softer ones the atoms' motion, so that Huang–Rhys factor can't be trusted. This isn't the light of a transition within Ho's own d or f shells, which wasn't calculated. The electron is taken from its band's edge, though by this method it first traps itself in this crystal, by 1.05 eV, which would lower the zero-phonon line by as much. In our tests in GaN, this method's emission peaks were 0.15 to 0.9 eV too low.", "By this method a hole also traps itself in the perfect crystal, by 0.89 eV, so no more than the rest of its depth binds it to the defect.", "O₂ is taken as no richer than at 1000 K and 1 bar, and all else is at 0 K. With the Fermi level less than 2.00 eV below the conduction-band bottom its energy is below zero, so it would form until it had pushed the Fermi level back.", "The charge 0 is stable by only 0.27 eV, which is within this method's error, so it may not be stable at all. This Ho has no valence electron left to give once the defect's charge is −1, so at +1 the further holes are on the host's atoms. Only the nearest neighbours are listed, so longer bonds may be left out. In such a compound of Mo, HSE06's gap may be too wide as well as too narrow, and the levels' depths err with it. The edges' error also passes into the formation energies of charged states, and of those with a shallow or localised carrier.", "With two or more holes, this defect may have a lower structure than the search found, since two O atoms can then bond, and not every pair was tried. So the values that this is likeliest to change aren't given, and the others are for the structures that were found."]}, "run_times": {"this_property": ["Our DFT code, r²SCAN single point (50 atoms, 15 k-points): 12 s on 16 vCPUs (AMD EPYC).", "Our DFT code, HSE06 single point with band energies (50 atoms, 9 k-points, bands at 4 k-points): 6.1 min on 32 vCPUs (AMD EPYC).", "Our DFT code, r²SCAN single point with band energies (50 atoms, 36 k-points, bands at 4 k-points): 22 s on 16 vCPUs (AMD EPYC).", "Our DFT code, r²SCAN DFPT Γ-point phonons, permittivity and Born charges with their ground state (50 atoms, 15 k-points, further k-points of its own for the field's response): 4.4 min on 16 vCPUs (AMD EPYC).", "pydefect, finite-size charge corrections, 19 runs: 2 to 5 s each on 4 vCPUs, summing to 54 s.", "Our DFT code, r²SCAN single point, 4 runs (100 atoms, 1 k-point): from 17 s (charged cell) to 40 s (spin-polarised) on 16 vCPUs (Intel Xeon), summing to 93 s.", "Our DFT code, r²SCAN single point (100 atoms, 1 k-point): 2.4 min on 4 vCPUs (Intel Xeon).", "Our DFT code, r²SCAN single point with band energies (50 atoms, 36 k-points, bands at 12 k-points): 97 s on 4 vCPUs (Intel Xeon).", "Its runs, timed or not, include those on the perfect crystal, and any on an element, but not those behind its hull of competing phases."]}}